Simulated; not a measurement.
{"formula": "Mg4Rh7As6", "space_group": "Im-3m", "property": "phonon-limited electrical resistivity", "method": {"name": "Harmonic phonons and their coupling to the electrons by linear response in r²SCAN, without spin–orbit coupling, and then the Boltzmann equation, whose result our own script scales to the converged plasma energy", "program": "dft", "known_error": "In our tests it gave 0.35 to 1.6 times the measured resistivities of 37 compounds, and typically 0.85 times."}, "notes": ["The mesh of phonons stands for a supercell 14 Å wide. The electrons' smearing of 0.4 eV, with which the phonons were calculated, can hide a weak charge-density wave. For the sums over the Fermi surface, the phonons and their coupling were interpolated onto a much denser mesh.", "The wire is a square one along an edge of the cubic cell, whose walls scatter every electron diffusely. Wires in other directions may differ: in our two tests on cubic metals, they gave up to 7% more in NiAl, and about twice as much in ReO₃.", "In our tests on 20 superconductors, λ in r²SCAN was typically 1.5 times the value inferred from experiment."], "caution": "Some of these results are doubtful; see the notes after them.", "structure": {"cell": {"a": 8.085}, "sites": [["Mg", "8c", 0.25, 0.25, 0.25], ["Rh", "2a", 0, 0, 0], ["Rh", "12d", 0.25, 0, 0.5], ["As", "12e", 0.3148, 0, 0]], "relaxed_in": "r²SCAN", "starting_structure": "a measured one from the Crystallography Open Database"}, "values": {"resistivity_300K_microohm_cm": 62, "resistivity_rise_300K_percent_per_K": 0.36, "resistivity_77K_microohm_cm": 9.2, "resistivity_of_8nm_wire_along_best_of_three_axes_300K_microohm_cm": 87, "current_weighted_mean_free_path_300K_nm": 4.9, "drude_lifetime_300K_fs": 12, "electronic_thermal_conductivity_by_wiedemann_franz_300K_W_per_m_K": 12, "plasma_energy_eV": 2.5, "root_mean_square_fermi_speed_1e6_m_per_s": 0.34, "states_of_both_spins_at_fermi_level_per_eV_per_atom": 0.33, "electron_phonon_coupling_lambda": 0.33, "transport_electron_phonon_coupling": 0.34, "phonon_energy_below_which_half_of_the_transport_coupling_lies_meV": 18, "phonon_energy_below_which_half_of_the_resistivity_at_77K_lies_meV": 17}, "ground_state": {"method": "r²SCAN", "program": "dft", "energy_above_hull_meV_per_atom": 0, "magnetic_order": "none"}, "notes_on_the_results": {"notes": ["In μΩ cm, the resistivity is 1207 times the transport coupling, λ_tr, over the square of the plasma energy in eV, times 0.95 for how fully 300 K excites the phonons, and times 1.01 for the rest: the current favours the states that scatter least, and the bands change within kT of the Fermi level. The rise with temperature and the value at 77 K are by Ziman's formula, which at 77 K lay 10 to 80% above the full Boltzmann equation in our tests.", "The mean free path isn't scaled to the converged plasma energy, and its convergence with the mesh for the Fermi surface wasn't checked. With an eighth of the points on the mesh for the Fermi surface, the resistivity comes out 3% lower, and the wire's differs by 2%. The full mesh's density of states is within 3% of the converged one. The phonons' own mesh wasn't refined."]}, "run_times": {"this_property": ["r²SCAN single point, 2 runs (17 atoms): 7 s (32 k-points) and 30 s (7×7×7 k-mesh) on 4 vCPUs (Intel Xeon).", "r²SCAN relaxation (17 atoms, 6×6×6 k-mesh, 3 steps): 7 s on 16 vCPUs (Intel Xeon).", "r²SCAN DFPT electron–phonon coupling with its ground state, Boltzmann resistivity and Eliashberg equations (17 atoms, 4×4×4 k-mesh, 2×2×2 q-mesh, 12×12×12 fine k- and q-mesh): 24 min on 60 vCPUs (Intel Xeon).", "Together these used 24 vCPU-hours."]}}